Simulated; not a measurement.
{"formula": "ZrRhSn", "space_group": "P-62m", "property": "relaxed structure and formation energy", "method": {"name": "r²SCAN", "program": "dft", "known_error": "On alloys and other crystals with few anions or none in our tests, it missed measured formation enthalpies by 0.05 eV per atom and volumes by 1.5% on average. Its competing phases and elements may have used one too. Put on one zero, their energies agreed within 0.13 meV per atom in nine of ten, but about one magnetic run in fifty ended in another state."}, "notes": ["A learned potential took the relaxation's first steps, and DFT finished it. No distortion of lower symmetry was looked for, except any that an order of spins or orbitals brings, so the crystal may be unstable against one.", "The values with spin–orbit coupling rest on a further run, with no atom moved. All the others leave it out.", "The hull is built from a list of measured and predicted phases of these elements, in the same method. Most of those were relaxed by a learned potential and then loosely by DFT, which in a few left the potential's cell as it was.", "In our tests the cohesive energies of 22 transition metals missed by 0.4 eV per atom on average, and a compound carries its elements' errors in proportion.", "The states at the Fermi level are averaged over about 0.1 eV.", "A label such as Rh1 counts that element's sites, in the structure's order.", "The formation energy is relative to ω-Zr (lower in r²SCAN than its usual form), fcc Rh and grey Sn.", "A real form can lie above another if it is made at high pressure or temperature. DFT can also misrank two forms, as r²SCAN puts rutile above anatase, and hcp Co above bcc.", "r²SCAN puts grey tin, the reference for Sn, about 0.1 eV per atom too far below white tin, the metal (against the real difference in Mehl et al., arXiv:2010.07168). So a metal's formation energy can be about 0.1 eV too high for each Sn atom, as our fit to measured intermetallics also finds, with a wide scatter. That changes its energy above the hull only where elemental Sn is a competing phase."], "structure": {"cell": {"a": 7.336, "c": 3.672}, "sites": [["Zr", "3f", 0.3976, 0, 0], ["Rh", "1a", 0, 0, 0], ["Rh", "2d", "1/3", "2/3", 0.5], ["Sn", "3g", 0.733, 0, 0.5]], "relaxed_in": "r²SCAN", "before_relaxation": {"source": "a calculated one from the Materials Project", "space_group": "P-62m", "cell": {"a": 7.346, "c": 3.672}, "sites": [["Zr", "3f", 0.3976, 0, 0], ["Rh", "1a", 0, 0, 0], ["Rh", "2d", "1/3", "2/3", 0.5], ["Sn", "3g", 0.7329, 0, 0.5]]}}, "values": {"formation_energy_eV_per_atom": -0.825, "energy_above_hull_meV_per_atom": 13, "cohesive_energy_eV_per_atom": 5.62, "band_gap_eV": 0.0, "states_at_fermi_level_per_eV_per_atom": 0.22, "unenhanced_sommerfeld_coefficient_mJ_per_K2_per_mol_of_atoms": 0.52, "density_g_per_cm3": 9.11, "volume_Å3_per_atom": 19.02, "magnetic_order": "none", "formation_energy_with_spin_orbit_eV_per_atom": -0.824, "band_gap_with_spin_orbit_eV": 0.0, "states_at_fermi_level_with_spin_orbit_per_eV_per_atom": 0.22, "dimensions_of_bonding": 3, "is_polar": false, "nearest_neighbours_Å": {"Rh–Sn": 2.68, "Zr–Rh": 2.9}, "neighbours": {"Zr": "5 Rh (4 at 2.90 and 1 at 2.92 Å), 6 Sn (2 at 3.07 and 4 at 3.16 Å) and 2 Zr at 3.67 Å", "Rh1": "6 Sn at 2.68 Å and 3 Zr at 2.92 Å", "Rh2": "3 Sn at 2.72 Å and 6 Zr at 2.90 Å", "Sn": "4 Rh (2 at 2.68 and 2 at 2.72 Å) and 6 Zr (2 at 3.07 and 4 at 3.16 Å)"}, "shortest_distances_of_other_pairs_Å": {"Sn–Sn": 3.39, "Rh–Rh": 3.67}, "lowest_mixture_of_other_formulas": [{"formula": "Zr2Rh3Sn2", "space_group": "R3m", "share_of_atoms": 0.778, "formation_energy_eV_per_atom": -0.867, "structure_is_by_analogy": true}, {"formula": "Zr5Sn4", "space_group": "P6_3/mcm", "share_of_atoms": 0.167, "formation_energy_eV_per_atom": -0.65, "structure_is_from": "the Materials Project"}, {"formula": "ZrSn2", "space_group": "Fddd", "share_of_atoms": 0.056, "formation_energy_eV_per_atom": -0.434, "structure_is_from": "the Materials Project"}], "energy_above_that_mixture_meV_per_atom": -19}, "notes_on_the_results": {"notes": ["The crystal lies 13 meV per atom above another structure of this formula, one from the Materials Project in space group P-62c. That structure has a formation energy of −0.838 eV per atom and 19.0 Å³ per atom, and is listed with 18 atoms in its primitive cell. On its own mesh of k-points, that structure's gap is zero in r²SCAN. The Materials Project or the COD lists a sample in that space group.", "The relaxed crystal is itself among the listed phases, one from the Materials Project, and the Materials Project or the COD lists a sample in its space group.", "No lower state came from starting with parallel spins."]}, "run_times": {"relaxation_and_ground_state": ["The learned potential PET-MAD, first guess at the structure, which DFT may not use (9 atoms): 11 s on 4 vCPUs (AMD EPYC).", "r²SCAN single point, 5 runs (9 atoms): from 11 s (250 k-points, light settings) to 26 s (686 k-points) on 4 vCPUs (AMD EPYC), summing to 88 s.", "r²SCAN relaxation (9 atoms, 250 k-points, 5 steps): 21 s on 4 vCPUs (AMD EPYC).", "r²SCAN single point with band energies (9 atoms, 297 k-points, bands at 132 k-points): 11 s on 16 vCPUs (AMD EPYC).", "r²SCAN single point with density of states (9 atoms, 128 k-points, 1,024-point k-mesh for the density of states): 22 s on 4 vCPUs (AMD EPYC).", "r²SCAN+SOC single point with density of states (9 atoms, 128 k-points, 1,024-point k-mesh for the density of states): 31 s on 16 vCPUs (AMD EPYC).", "Together these used 21 vCPU-minutes."]}}